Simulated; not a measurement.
{"material": "amorphous Si₅₉Ge₂₄Al₁₇ oxide", "family": "silicate glasses and oxynitrides", "design": {"base": "Si", "second": "Al", "second_percent": 17, "third": "Ge", "third_percent": 24, "fourth": null, "fourth_percent": 0, "nitrogen": 0}, "nominal_atomic_percent": {"Al": 5.83, "Ge": 8.23, "O": 65.69, "Si": 20.24}, "method": "One cell of this glass, which learned potentials quenched from the melt and DFT then relaxed. One cell's values scatter about the glass's. Springs kept the hot anions from pairing. So fast a quench leaves more disorder than a real glass has, and the composition may really crystallise or unmix. VASP then calculated the cells in r²SCAN+rVV10 at one k-point, without spin. A cell counts as relaxed if no force is over 0.15 eV/Å. A learned potential proposes how the ions follow a strain or a field, and directions in which it slides are pinned. That can leave one cell's modulus a fifth too high. The moduli are Voigt's averages, an upper bound. Neighbours are counted within 1.32 times the cation's usual distance to its three nearest anions, and their means are over the cations. The mean bond length averages each kind of bond's median. The formation energy is from the elements' crystals and molecules, whose runs had their own cutoff and k-meshes, with no correction. The electrons' responses are plain r²SCAN's. The spectrum is of independent electrons on a finer mesh, with the empty bands raised by HSE06's shift. Tauc's line is fitted where α is 30,000 to 100,000 per cm, and no gap is given where it ends well below the cells' lowest transitions. The index is at 633 nm, from ε∞ in a finite field, with that spectrum's dispersion.", "check_against_measurements": {"summary": "Against measurements on dense films and bulk glasses of oxides and oxynitrides, this method's mean error, and its root-mean-square error in a change, were: density 1% low and 5% (45 cases); Young's modulus 18% low and 21% (29 cases); index 1% high and 3% (34 cases); dielectric constant κ 3% low and 37% (76 cases); Tauc gap 13% low and 23% (31 cases, and 1 with no value). Over amorphous materials of all sorts, they were 1% high and 2% for 50 bond lengths, and 1% high and 13% for 53 coordination numbers. No formation energy or thermal conductivity was compared.", "properties": {"density": {"bar": "met", "least_change_taken_as_resolved": "12%"}, "Young's modulus": {"bar": "missed, with an error in a change of 21% (23% among films), against a bar of 11% and 64% for predicting no change", "least_change_taken_as_resolved": "26%"}, "refractive index": {"bar": "missed, with an error in a change of 4.1% among films, against a bar of 3.5% and 19% for predicting no change", "least_change_taken_as_resolved": "7%"}, "dielectric constant κ": {"bar": "missed, with an error in a change of 37% (45% among films), against a bar of 15% and 90% for predicting no change", "least_change_taken_as_resolved": "57%"}, "Tauc gap": {"bar": "missed, with an error in a change of 23%, against a bar of 9% and 39% for predicting no change", "least_change_taken_as_resolved": "26%"}, "mean bond length": {"bar": "missed, with an error in a change of 2.7% among films, against a bar of 2% and 22% for predicting no change", "least_change_taken_as_resolved": "4%"}, "mean coordination number": {"bar": "missed, with an error in a change of 13% (15% among films), against a bar of 10% and 69% for predicting no change", "least_change_taken_as_resolved": "17%"}}}, "atoms_in_the_cell": {"Al": 6, "Ge": 8, "O": 65, "Si": 20}, "density_g_per_cm3": 2.763, "youngs_modulus_gpa": 61.661, "mean_coordination": 4.0, "mean_bond_length_angstrom": 1.667, "formation_energy_ev_per_atom": -2.691, "bulk_modulus_gpa": 38.92, "shear_modulus_gpa": 24.945, "failures": [], "structure_from_the_learned_potential": {"cubic_cell_side_angstrom": 11.244, "positions_angstrom": {"Al": [[6.142, 9.065, 3.337], [3.178, 0.726, 0.796], [1.67, 9.218, 8.176], [10.679, 5.406, 9.193], [1.884, 3.097, 0.342], [6.076, 6.204, 10.863]], "Ge": [[4.35, 5.864, 5.98], [10.523, 1.624, 0.991], [10.396, 9.229, 7.414], [7.768, 2.415, 1.444], [3.638, 2.383, 9.141], [11.188, 0.464, 3.789], [5.371, 8.826, 6.195], [3.435, 9.637, 2.967]], "O": [[0.704, 9.08, 6.698], [0.006, 9.125, 9.096], [4.884, 5.693, 0.82], [3.392, 0.503, 5.995], [7.474, 2.586, 9.077], [2.375, 10.393, 1.469], [10.336, 4.351, 4.173], [4.808, 9.988, 7.321], [0.169, 2.962, 0.376], [1.516, 3.797, 3.442], [0.997, 4.087, 6.018], [1.081, 6.191, 4.318], [0.912, 5.229, 8.398], [9.456, 1.941, 7.366], [8.828, 8.648, 1.909], [4.799, 0.236, 0.649], [9.163, 6.181, 2.776], [5.599, 4.691, 5.758], [5.127, 6.982, 9.615], [10.602, 6.787, 10.195], [7.684, 6.32, 6.039], [4.808, 9.12, 4.519], [2.37, 10.784, 8.217], [2.744, 1.799, 10.611], [7.17, 1.761, 2.926], [9.13, 8.084, 4.596], [2.937, 7.224, 11.117], [2.574, 2.14, 1.76], [4.462, 1.08, 8.368], [9.354, 10.607, 7.299], [4.414, 9.306, 10.546], [3.145, 5.236, 7.014], [2.323, 8.409, 3.43], [0.122, 10.198, 2.879], [1.518, 1.161, 3.945], [4.888, 9.187, 1.97], [6.887, 9.846, 0.434], [10.746, 0.429, 5.445], [4.914, 3.429, 9.611], [8.791, 3.766, 1.938], [10.304, 1.552, 2.759], [0.269, 0.227, 0.526], [6.982, 4.893, 10.197], [3.808, 0.032, 3.396], [0.347, 8.827, 0.489], [7.725, 4.428, 4.232], [2.563, 6.112, 2.141], [2.828, 8.113, 8.711], [7.112, 8.916, 6.094], [2.355, 3.027, 8.147], [9.562, 4.215, 8.775], [5.755, 0.964, 4.967], [8.888, 1.454, 0.465], [7.275, 7.276, 0.268], [9.172, 8.99, 10.627], [6.467, 2.695, 0.348], [3.705, 2.446, 4.184], [6.935, 7.561, 3.337], [8.249, 0.855, 5.252], [3.728, 6.357, 4.439], [4.948, 7.274, 6.776], [9.331, 7.869, 7.229], [7.831, 3.836, 6.797], [7.107, 10.462, 3.477], [2.542, 4.606, 0.045]], "Si": [[8.593, 3.161, 8.046], [5.284, 9.971, 0.461], [2.427, 6.754, 3.583], [8.533, 7.617, 3.131], [8.288, 7.794, 5.965], [8.013, 8.645, 0.476], [6.484, 3.396, 10.102], [0.635, 4.636, 4.534], [7.113, 0.677, 4.116], [9.411, 0.692, 6.349], [3.723, 11.186, 7.486], [0.699, 10.141, 1.353], [2.313, 2.424, 3.372], [3.302, 5.876, 0.704], [9.003, 4.656, 3.273], [7.21, 4.816, 5.712], [3.845, 7.864, 9.922], [1.837, 4.396, 7.404], [10.649, 8.36, 10.468], [4.189, 0.975, 4.696]]}}, "structure_relaxed_by_dft": {"cubic_cell_side_angstrom": 11.211, "positions_angstrom": {"Al": [[6.127, 9.038, 3.306], [3.165, 0.732, 0.801], [1.67, 9.183, 8.143], [10.646, 5.364, 9.22], [1.872, 3.095, 0.344], [6.075, 6.191, 10.832]], "Ge": [[4.326, 5.831, 5.957], [10.481, 1.633, 1.004], [10.373, 9.179, 7.384], [7.726, 2.399, 1.437], [3.614, 2.383, 9.118], [11.165, 0.464, 3.799], [5.349, 8.8, 6.168], [3.44, 9.617, 2.979]], "O": [[0.715, 9.031, 6.66], [0.021, 9.071, 9.064], [4.875, 5.692, 0.812], [3.372, 0.504, 5.978], [7.429, 2.566, 9.046], [2.377, 10.37, 1.479], [10.295, 4.33, 4.155], [4.799, 9.966, 7.297], [0.155, 2.979, 0.384], [1.519, 3.803, 3.438], [0.972, 4.085, 6.01], [1.055, 6.189, 4.309], [0.899, 5.219, 8.397], [9.434, 1.918, 7.371], [8.819, 8.643, 1.901], [4.786, 0.254, 0.632], [9.141, 6.161, 2.742], [5.571, 4.653, 5.732], [5.138, 6.958, 9.572], [10.577, 6.752, 10.209], [7.641, 6.292, 6.004], [4.784, 9.091, 4.483], [2.355, 10.755, 8.203], [2.723, 1.792, 10.585], [7.124, 1.765, 2.925], [9.113, 8.054, 4.583], [2.937, 7.218, 11.064], [2.561, 2.142, 1.758], [4.453, 1.086, 8.346], [9.324, 10.554, 7.285], [4.416, 9.29, 10.487], [3.134, 5.209, 7.01], [2.312, 8.393, 3.427], [0.125, 10.164, 2.89], [1.525, 1.166, 3.945], [4.881, 9.172, 1.947], [6.881, 9.842, 0.426], [10.742, 0.417, 5.463], [4.887, 3.443, 9.576], [8.775, 3.742, 1.904], [10.275, 1.561, 2.775], [0.275, 0.24, 0.543], [6.981, 4.878, 10.174], [3.818, 0.054, 3.381], [0.36, 8.806, 0.496], [7.695, 4.406, 4.197], [2.542, 6.108, 2.12], [2.843, 8.085, 8.649], [7.09, 8.889, 6.065], [2.32, 3.006, 8.127], [9.53, 4.186, 8.774], [5.75, 0.955, 4.985], [8.845, 1.421, 0.471], [7.255, 7.272, 0.277], [9.156, 8.973, 10.582], [6.42, 2.692, 0.349], [3.711, 2.463, 4.184], [6.919, 7.535, 3.317], [8.251, 0.852, 5.23], [3.705, 6.316, 4.414], [4.922, 7.247, 6.747], [9.302, 7.821, 7.213], [7.818, 3.813, 6.769], [7.087, 10.431, 3.467], [2.544, 4.594, 0.028]], "Si": [[8.564, 3.14, 8.029], [5.276, 9.959, 0.442], [2.402, 6.739, 3.568], [8.52, 7.596, 3.113], [8.26, 7.758, 5.948], [8.002, 8.64, 0.468], [6.454, 3.39, 10.07], [0.62, 4.631, 4.523], [7.098, 0.676, 4.115], [9.394, 0.679, 6.346], [3.709, 11.16, 7.468], [0.704, 10.118, 1.366], [2.317, 2.431, 3.37], [3.29, 5.87, 0.692], [8.976, 4.635, 3.242], [7.183, 4.782, 5.68], [3.854, 7.846, 9.866], [1.813, 4.383, 7.392], [10.633, 8.332, 10.447], [4.187, 0.986, 4.691]]}}, "run_times": ["melt and quench on the learned potential PET-MAD-S 1.6 (with VASP's single points, to correct its pressure), 6 runs (97 to 99 atoms): 3,334 to 6,140 s each on 4 vCPUs (Intel Xeon).", "r²SCAN+rVV10 relaxation in VASP, 6 runs (97 to 99 atoms): 434 to 1,118 s each on 16 vCPUs (AMD EPYC, Intel Xeon).", "r²SCAN response to a field in VASP, 4 runs (99 atoms): 1,416 to 2,060 s each on 16 vCPUs (AMD EPYC, Intel Xeon).", "r²SCAN response to a field in VASP (again, by damped steps, as the Born charges had missed their sum rule), 4 runs (99 atoms): 1,408 to 2,611 s each on 16 vCPUs (AMD EPYC, Intel Xeon).", "r²SCAN+rVV10 force constants in VASP, 4 runs (99 atoms): 953 to 1,674 s each on 16 vCPUs (AMD EPYC, Intel Xeon).", "r²SCAN+rVV10 elastic constants in VASP, 6 runs (97 to 99 atoms): 1,324 to 3,629 s each on 16 vCPUs (AMD EPYC, Intel Xeon).", "HSE06 levels in VASP, 4 runs (99 atoms): 147 to 240 s each on 16 vCPUs (AMD EPYC, Intel Xeon).", "r²SCAN optical spectrum in VASP, 4 runs (99 atoms): 537 to 748 s each on 16 vCPUs (AMD EPYC, Intel Xeon)."]}